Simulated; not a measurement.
{"material": "amorphous Zn₀.₆Ho₀.₄O₁.₂ on GaN", "family": "amorphous insulators on GaN and silicon carbide", "design": {"channel": "GaN", "host": "Zn", "guest": "Ho", "share": 0.4, "nitrogen": 0}, "what": "one periodic stack of amorphous Zn₀.₆Ho₀.₄O₁.₂ and GaN(0001), with two interfaces", "formula": "Ga120Ho22Zn33H18N120O75", "method": "Quenched from the melt with the learned potential PET-MAD, and partly relaxed in r²SCAN (our DFT code) with the channel's inner planes held. The barriers use this stack's line-up, HSE06 edges for the channel, and dielectric-dependent PBE0 edges for the vibrating glass. The channel is two mirrored halves, whose backs are capped with hydrogen and face each other across a gap.", "check_against_measurements": {"summary": "Barriers for holes were compared with 18 photoemission values from three groups, mostly of simple oxides on GaN. A change of insulator within one group's values was 0.63 eV off, against 1.03 eV for predicting no change, but among the metal oxides alone it was hardly better than predicting no change. Barriers for electrons failed the same check (1.6 eV off, no better than no change), and oxynitrides, the interface's own dipole and the other properties are unchecked.", "properties": {"barrier for holes": {"bar": "missed, with an error in a change of 0.63 eV, where 0.5 was allowed and predicting no change gives 1.03", "least_change_taken_as_resolved": "0.65 eV"}}, "failed": {"barrier for electrons": "an error in a change of 1.63 eV, against a bar of 0.50 and 1.60 for predicting no change"}}, "known_limit": "Against 12 measured cases on GaN and SiC, ten of this method's conduction edges were within about 0.8 eV, as often high as low. MgO's was about 3 eV too low, and that of an oxide of Al and Ti 1.5 eV too high. So a change in the barrier for electrons between insulators was no better than predicting none. Where our DFT code holds a lanthanide's 4f shell in the core, it uses pslibrary's PAW files with an added f projector. That projector was set by agreement with VASP, so a repeat in VASP isn't wholly independent.", "caveats": ["The learned potential treated Ho as Y. DFT has Ho with its 4f shell in the core, so the edges leave out any 4f levels.", "By our own rule, a cell is partly crystallised if its cations' strongest Bragg peak is over half a perfect crystal's. Glassy ones have 0.15 to 0.4 of it, and some lie between.", "The hybrid's gaps of these glasses can miss those of real films by about 2 eV either way. Silica's is 9.9 eV against a measured 8.9 (Afanas'ev and Stesmans, 2000), and MgO's barriers on GaN are 2.3 eV for holes and 0.1 for electrons, against a measured 1.2 and 2.8 (Supardan and colleagues, 2019)."], "against_photoemission": "This very pair wasn't compared. In the check's ZnO on GaN, the barrier for holes is 0.71 eV below one group's measured value. This design may miss by another amount.", "quench_ps": 14.1, "partly_crystallised": false, "strongest_bragg_peak_of_the_cations": 0.217, "barriers_ev": {"electrons": 0.141, "holes": 0.853}, "r2scan_gap_at_one_k_point_ev": 2.401, "largest_force_left_ev_angstrom": 0.027, "structure_from_learned_potential": {"lattice_angstrom": [[9.567, 5.524, 0.0], [-9.567, 5.524, 0.0], [0.0, 0.0, 47.227]], "sites_fractional": [["Ga", 0.0037, 0.5091, 0.5948], ["Ga", 0.1698, 0.84, 0.5933], ["Ga", 0.0026, 0.0066, 0.5958], ["Ga", 0.1674, 0.3395, 0.596], ["Ga", 0.3387, 0.6741, 0.5947], ["Ga", 0.3333, 0.1757, 0.5925], ["Ga", 0.5016, 0.5045, 0.596], ["Ga", 0.6711, 0.8383, 0.5916], ["Ga", 0.5021, 0.01, 0.5922], ["Ga", 0.6681, 0.3392, 0.5955], ["Ga", 0.8317, 0.6702, 0.5957], ["Ga", 0.8379, 0.1744, 0.5912], ["N", 0.171, 0.6736, 0.5807], ["N", 0.3336, 0.007, 0.5798], ["N", 0.1639, 0.1719, 0.5807], ["N", 0.3354, 0.5048, 0.5818], ["N", 0.5037, 0.8414, 0.5801], ["N", 0.5034, 0.3401, 0.5806], ["N", 0.6673, 0.6686, 0.5804], ["N", 0.8389, 0.0056, 0.5799], ["N", 0.6698, 0.1751, 0.5799], ["N", 0.835, 0.5059, 0.5816], ["N", 0.9996, 0.8378, 0.5819], ["N", 0.0054, 0.3442, 0.5803], ["Ga", 0.1672, 0.6671, 0.5393], ["Ga", 0.3331, 0.0007, 0.5387], ["Ga", 0.1655, 0.1672, 0.5394], ["Ga", 0.3337, 0.5002, 0.54], ["Ga", 0.5, 0.8339, 0.5389], ["Ga", 0.5011, 0.3348, 0.5394], ["Ga", 0.6665, 0.6658, 0.5392], ["Ga", 0.8348, 0.0006, 0.5387], ["Ga", 0.6669, 0.1682, 0.5388], ["Ga", 0.8335, 0.5006, 0.5399], ["Ga", 0.9993, 0.8339, 0.5398], ["Ga", 0.002, 0.3357, 0.5392], ["N", 0.0, 0.5, 0.5256], ["N", 0.1667, 0.8333, 0.5256], ["N", 0.0, 0.0, 0.5256], ["N", 0.1667, 0.3333, 0.5256], ["N", 0.3333, 0.6667, 0.5256], ["N", 0.3333, 0.1667, 0.5256], ["N", 0.5, 0.5, 0.5256], ["N", 0.6667, 0.8333, 0.5256], ["N", 0.5, 0.0, 0.5256], ["N", 0.6667, 0.3333, 0.5256], ["N", 0.8333, 0.6667, 0.5256], ["N", 0.8333, 0.1667, 0.5256], ["Ga", 0.0, 0.5, 0.4841], ["Ga", 0.1667, 0.8333, 0.4841], ["Ga", 0.0, 0.0, 0.4841], ["Ga", 0.1667, 0.3333, 0.4841], ["Ga", 0.3333, 0.6667, 0.4841], ["Ga", 0.3333, 0.1667, 0.4841], ["Ga", 0.5, 0.5, 0.4841], ["Ga", 0.6667, 0.8333, 0.4841], ["Ga", 0.5, 0.0, 0.4841], ["Ga", 0.6667, 0.3333, 0.4841], ["Ga", 0.8333, 0.6667, 0.4841], ["Ga", 0.8333, 0.1667, 0.4841], ["N", 0.1667, 0.6667, 0.4706], ["N", 0.3333, 1.0, 0.4706], ["N", 0.1667, 0.1667, 0.4706], ["N", 0.3333, 0.5, 0.4706], ["N", 0.5, 0.8333, 0.4706], ["N", 0.5, 0.3333, 0.4706], ["N", 0.6667, 0.6667, 0.4706], ["N", 0.8333, 1.0, 0.4706], ["N", 0.6667, 0.1667, 0.4706], ["N", 0.8333, 0.5, 0.4706], ["N", 0.0, 0.8333, 0.4706], ["N", 1.0, 0.3333, 0.4706], ["Ga", 0.1667, 0.6667, 0.4291], ["Ga", 0.3333, 1.0, 0.4291], ["Ga", 0.1667, 0.1667, 0.4291], ["Ga", 0.3333, 0.5, 0.4291], ["Ga", 0.5, 0.8333, 0.4291], ["Ga", 0.5, 0.3333, 0.4291], ["Ga", 0.6667, 0.6667, 0.4291], ["Ga", 0.8333, 1.0, 0.4291], ["Ga", 0.6667, 0.1667, 0.4291], ["Ga", 0.8333, 0.5, 0.4291], ["Ga", 0.0, 0.8333, 0.4291], ["Ga", 1.0, 0.3333, 0.4291], ["N", 0.0, 0.5, 0.4156], ["N", 0.1667, 0.8333, 0.4156], ["N", 0.0, 0.0, 0.4156], ["N", 0.1667, 0.3333, 0.4156], ["N", 0.3333, 0.6667, 0.4156], ["N", 0.3333, 0.1667, 0.4156], ["N", 0.5, 0.5, 0.4156], ["N", 0.6667, 0.8333, 0.4156], ["N", 0.5, 0.0, 0.4156], ["N", 0.6667, 0.3333, 0.4156], ["N", 0.8333, 0.6667, 0.4156], ["N", 0.8333, 0.1667, 0.4156], ["Ga", 0.0, 0.5, 0.3741], ["Ga", 0.1667, 0.8333, 0.3741], ["Ga", 0.0, 0.0, 0.3741], ["Ga", 0.1667, 0.3333, 0.3741], ["Ga", 0.3333, 0.6667, 0.3741], ["Ga", 0.3333, 0.1667, 0.3741], ["Ga", 0.5, 0.5, 0.3741], ["Ga", 0.6667, 0.8333, 0.3741], ["Ga", 0.5, 0.0, 0.3741], ["Ga", 0.6667, 0.3333, 0.3741], ["Ga", 0.8333, 0.6667, 0.3741], ["Ga", 0.8333, 0.1667, 0.3741], ["N", 0.1667, 0.6667, 0.3606], ["N", 0.3333, 1.0, 0.3606], ["N", 0.1667, 0.1667, 0.3606], ["N", 0.3333, 0.5, 0.3606], ["N", 0.5, 0.8333, 0.3606], ["N", 0.5, 0.3333, 0.3606], ["N", 0.6667, 0.6667, 0.3606], ["N", 0.8333, 1.0, 0.3606], ["N", 0.6667, 0.1667, 0.3606], ["N", 0.8333, 0.5, 0.3606], ["N", 0.0, 0.8333, 0.3606], ["N", 1.0, 0.3333, 0.3606], ["H", 0.3333, 1.0, 0.339], ["H", 0.1667, 0.1667, 0.339], ["H", 0.3333, 0.5, 0.339], ["H", 0.5, 0.8333, 0.339], ["H", 0.6667, 0.6667, 0.339], ["H", 0.6667, 0.1667, 0.339], ["H", 0.8333, 0.5, 0.339], ["H", 0.0, 0.8333, 0.339], ["H", 1.0, 0.3333, 0.339], ["Ga", 0.0057, 0.4977, 0.9999], ["Ga", 0.1688, 0.8364, 0.9994], ["Ga", 0.9988, 0.9972, 0.9994], ["Ga", 0.1692, 0.3314, 0.0013], ["Ga", 0.3353, 0.6633, 0.0005], ["Ga", 0.3367, 0.1689, 0.9991], ["Ga", 0.5036, 0.4995, 0.9995], ["Ga", 0.6692, 0.8337, 0.9993], ["Ga", 0.5046, 0.998, 0.9993], ["Ga", 0.6679, 0.3299, 0.0018], ["Ga", 0.8391, 0.663, 0.9998], ["Ga", 0.8386, 0.1699, 0.0035], ["N", 0.1693, 0.6679, 0.0128], ["N", 0.3386, 0.0021, 0.0125], ["N", 0.1679, 0.1634, 0.0133], ["N", 0.3365, 0.4985, 0.0138], ["N", 0.5014, 0.8309, 0.0131], ["N", 0.5009, 0.3328, 0.0139], ["N", 0.6713, 0.6671, 0.0125], ["N", 0.8339, 0.9982, 0.014], ["N", 0.6659, 0.1626, 0.0146], ["N", 0.8386, 0.4969, 0.0138], ["N", 0.0022, 0.8326, 0.0135], ["N", 0.0072, 0.3366, 0.0151], ["Ga", 0.1669, 0.667, 0.0546], ["Ga", 0.3343, 0.0006, 0.0543], ["Ga", 0.1668, 0.1657, 0.0547], ["Ga", 0.334, 0.4999, 0.055], ["Ga", 0.5005, 0.8333, 0.0547], ["Ga", 0.4995, 0.3332, 0.055], ["Ga", 0.6674, 0.6668, 0.0544], ["Ga", 0.8335, 0.9989, 0.0551], ["Ga", 0.6658, 0.1657, 0.0555], ["Ga", 0.8344, 0.5, 0.055], ["Ga", 0.0004, 0.8334, 0.0547], ["Ga", 0.0015, 0.3346, 0.0558], ["N", 0.0, 0.5, 0.0685], ["N", 0.1667, 0.8333, 0.0685], ["N", 0.0, 0.0, 0.0685], ["N", 0.1667, 0.3333, 0.0685], ["N", 0.3333, 0.6667, 0.0685], ["N", 0.3333, 0.1667, 0.0685], ["N", 0.5, 0.5, 0.0685], ["N", 0.6667, 0.8333, 0.0685], ["N", 0.5, 0.0, 0.0685], ["N", 0.6667, 0.3333, 0.0685], ["N", 0.8333, 0.6667, 0.0685], ["N", 0.8333, 0.1667, 0.0685], ["Ga", 0.0, 0.5, 0.11], ["Ga", 0.1667, 0.8333, 0.11], ["Ga", 0.0, 0.0, 0.11], ["Ga", 0.1667, 0.3333, 0.11], ["Ga", 0.3333, 0.6667, 0.11], ["Ga", 0.3333, 0.1667, 0.11], ["Ga", 0.5, 0.5, 0.11], ["Ga", 0.6667, 0.8333, 0.11], ["Ga", 0.5, 0.0, 0.11], ["Ga", 0.6667, 0.3333, 0.11], ["Ga", 0.8333, 0.6667, 0.11], ["Ga", 0.8333, 0.1667, 0.11], ["N", 0.1667, 0.6667, 0.1235], ["N", 0.3333, 1.0, 0.1235], ["N", 0.1667, 0.1667, 0.1235], ["N", 0.3333, 0.5, 0.1235], ["N", 0.5, 0.8333, 0.1235], ["N", 0.5, 0.3333, 0.1235], ["N", 0.6667, 0.6667, 0.1235], ["N", 0.8333, 1.0, 0.1235], ["N", 0.6667, 0.1667, 0.1235], ["N", 0.8333, 0.5, 0.1235], ["N", 0.0, 0.8333, 0.1235], ["N", 1.0, 0.3333, 0.1235], ["Ga", 0.1667, 0.6667, 0.165], ["Ga", 0.3333, 1.0, 0.165], ["Ga", 0.1667, 0.1667, 0.165], ["Ga", 0.3333, 0.5, 0.165], ["Ga", 0.5, 0.8333, 0.165], ["Ga", 0.5, 0.3333, 0.165], ["Ga", 0.6667, 0.6667, 0.165], ["Ga", 0.8333, 1.0, 0.165], ["Ga", 0.6667, 0.1667, 0.165], ["Ga", 0.8333, 0.5, 0.165], ["Ga", 0.0, 0.8333, 0.165], ["Ga", 1.0, 0.3333, 0.165], ["N", 0.0, 0.5, 0.1785], ["N", 0.1667, 0.8333, 0.1785], ["N", 0.0, 0.0, 0.1785], ["N", 0.1667, 0.3333, 0.1785], ["N", 0.3333, 0.6667, 0.1785], ["N", 0.3333, 0.1667, 0.1785], ["N", 0.5, 0.5, 0.1785], ["N", 0.6667, 0.8333, 0.1785], ["N", 0.5, 0.0, 0.1785], ["N", 0.6667, 0.3333, 0.1785], ["N", 0.8333, 0.6667, 0.1785], ["N", 0.8333, 0.1667, 0.1785], ["Ga", 0.0, 0.5, 0.22], ["Ga", 0.1667, 0.8333, 0.22], ["Ga", 0.0, 0.0, 0.22], ["Ga", 0.1667, 0.3333, 0.22], ["Ga", 0.3333, 0.6667, 0.22], ["Ga", 0.3333, 0.1667, 0.22], ["Ga", 0.5, 0.5, 0.22], ["Ga", 0.6667, 0.8333, 0.22], ["Ga", 0.5, 0.0, 0.22], ["Ga", 0.6667, 0.3333, 0.22], ["Ga", 0.8333, 0.6667, 0.22], ["Ga", 0.8333, 0.1667, 0.22], ["N", 0.1667, 0.6667, 0.2335], ["N", 0.3333, 1.0, 0.2335], ["N", 0.1667, 0.1667, 0.2335], ["N", 0.3333, 0.5, 0.2335], ["N", 0.5, 0.8333, 0.2335], ["N", 0.5, 0.3333, 0.2335], ["N", 0.6667, 0.6667, 0.2335], ["N", 0.8333, 1.0, 0.2335], ["N", 0.6667, 0.1667, 0.2335], ["N", 0.8333, 0.5, 0.2335], ["N", 0.0, 0.8333, 0.2335], ["N", 1.0, 0.3333, 0.2335], ["H", 0.3333, 1.0, 0.2551], ["H", 0.1667, 0.1667, 0.2551], ["H", 0.3333, 0.5, 0.2551], ["H", 0.5, 0.8333, 0.2551], ["H", 0.6667, 0.6667, 0.2551], ["H", 0.6667, 0.1667, 0.2551], ["H", 0.8333, 0.5, 0.2551], ["H", 0.0, 0.8333, 0.2551], ["H", 1.0, 0.3333, 0.2551], ["O", 0.0158, 0.7354, 0.6837], ["Ho", 0.7715, 0.7892, 0.8084], ["Zn", 0.9992, 0.7063, 0.7269], ["O", 0.3225, 0.1051, 0.6824], ["Zn", 0.8443, 0.4808, 0.9471], ["Zn", 0.063, 0.9881, 0.7689], ["O", 0.6716, 0.0098, 0.67], ["Zn", 0.5345, 0.2958, 0.8656], ["O", 0.0136, 0.5248, 0.6343], ["O", 0.4525, 0.9233, 0.8406], ["O", 0.3618, 0.5888, 0.7317], ["O", 0.3365, 0.1717, 0.9588], ["O", 0.2251, 0.9986, 0.8643], ["O", 0.9178, 0.9044, 0.8432], ["O", 0.3674, 0.427, 0.7793], ["O", 0.01, 0.199, 0.6918], ["O", 0.451, 0.1896, 0.9027], ["O", 0.8517, 0.1979, 0.9658], ["Ho", 0.2142, 0.3968, 0.8714], ["O", 0.6675, 0.3384, 0.6351], ["Ho", 0.9983, 0.2991, 0.9325], ["O", 0.1517, 0.3314, 0.635], ["O", 0.7887, 0.1496, 0.8525], ["Zn", 0.8053, 0.2555, 0.886], ["Zn", 0.5768, 0.1482, 0.7647], ["O", 0.5466, 0.2162, 0.8296], ["Ho", 0.5784, 0.9219, 0.7078], ["Zn", 0.336, 0.0238, 0.6474], ["Ho", 0.2562, 0.3425, 0.7408], ["O", 0.8409, 0.3209, 0.6764], ["Zn", 0.0185, 0.5082, 0.8597], ["O", 0.1739, 0.8527, 0.633], ["Zn", 0.0594, 0.0782, 0.8272], ["Zn", 0.4347, 0.6248, 0.7705], ["Ho", 0.4821, 0.7672, 0.9274], ["O", 0.3428, 0.3636, 0.6935], ["Zn", 0.524, 0.8672, 0.6446], ["Zn", 0.253, 0.6677, 0.7202], ["O", 0.6094, 0.7476, 0.8398], ["O", 0.0186, 0.6763, 0.8749], ["O", 0.812, 0.1122, 0.9114], ["Ho", 0.4917, 0.3341, 0.6619], ["O", 0.1888, 0.8464, 0.9604], ["O", 0.9488, 0.917, 0.9007], ["O", 0.6979, 0.4805, 0.856], ["Ho", 0.3606, 0.0088, 0.9351], ["O", 0.5454, 0.0817, 0.726], ["O", 0.0405, 0.2943, 0.7542], ["Zn", 0.8263, 0.5505, 0.8879], ["O", 0.3264, 0.6454, 0.9609], ["O", 0.7821, 0.984, 0.7313], ["Zn", 0.98, 0.0962, 0.7263], ["O", 0.4959, 0.4946, 0.9606], ["Ho", 0.3195, 0.0018, 0.7222], ["O", 0.5156, 0.5068, 0.635], ["Ho", 0.8118, 0.9759, 0.8761], ["O", 0.8865, 0.5057, 0.7255], ["O", 0.6696, 0.8472, 0.9594], ["Zn", 0.1537, 0.6123, 0.8132], ["O", 0.9976, 0.0034, 0.6377], ["Zn", 0.5487, 0.4558, 0.7773], ["Zn", 0.0213, 0.8585, 0.8706], ["Ho", 0.7384, 0.4121, 0.8133], ["O", 0.9046, 0.024, 0.7917], ["O", 0.2413, 0.603, 0.8513], ["O", 0.6531, 0.8038, 0.8998], ["Zn", 0.6255, 0.0869, 0.8304], ["Zn", 0.71, 0.0429, 0.9469], ["O", 0.3236, 0.1851, 0.631], ["Ho", 0.2586, 0.8059, 0.866], ["O", 0.8276, 0.6755, 0.6357], ["O", 0.1826, 0.8029, 0.817], ["O", 0.6941, 0.5818, 0.9106], ["O", 0.9369, 0.8123, 0.7513], ["Ho", 0.571, 0.5949, 0.8756], ["O", 0.853, 0.6515, 0.9611], ["Ho", 0.7387, 0.7569, 0.7336], ["Zn", 0.2696, 0.8171, 0.7783], ["Zn", 0.7347, 0.9938, 0.771], ["O", 0.6393, 0.3433, 0.7687], ["O", 0.1814, 0.0833, 0.7993], ["O", 0.0219, 0.4985, 0.9585], ["Zn", 0.6547, 0.6792, 0.6522], ["O", 0.625, 0.734, 0.6914], ["Zn", 0.0013, 0.8369, 0.6513], ["Ho", 0.1703, 0.1957, 0.6661], ["O", 0.9643, 0.4525, 0.8187], ["Ho", 0.8454, 0.5179, 0.6672], ["O", 0.7148, 0.5807, 0.7994], ["O", 0.0893, 0.2584, 0.8363], ["Ho", 0.9603, 0.2502, 0.8006], ["O", 0.5004, 0.0265, 0.6316], ["O", 0.3988, 0.3662, 0.8669], ["O", 0.5174, 0.9895, 0.9585], ["Ho", 0.1944, 0.6937, 0.6611], ["O", 0.3325, 0.6896, 0.793], ["O", 0.8454, 0.178, 0.6296], ["Zn", 0.4499, 0.7548, 0.8269], ["O", 0.3798, 0.0183, 0.7732], ["O", 0.7186, 0.1397, 0.7909], ["Ho", 0.9571, 0.3582, 0.7149], ["Ho", 0.8197, 0.7982, 0.935], ["O", 0.59, 0.5399, 0.7385], ["O", 0.1645, 0.2342, 0.9074], ["Ho", 0.3285, 0.0398, 0.8176], ["Zn", 0.2717, 0.1676, 0.8858], ["O", 0.6571, 0.4611, 0.6899], ["Zn", 0.6905, 0.4369, 0.7304], ["O", 0.9902, 0.991, 0.9605], ["O", 0.3246, 0.8188, 0.9108], ["O", 0.6679, 0.3333, 0.9634], ["Zn", 0.177, 0.6802, 0.9465], ["O", 0.1895, 0.7775, 0.7409], ["O", 0.1587, 0.1049, 0.7349], ["O", 0.1243, 0.529, 0.6934], ["O", 0.6796, 0.8421, 0.6307], ["O", 0.3851, 0.5583, 0.9054], ["Zn", 0.4803, 0.5495, 0.7039], ["Zn", 0.831, 0.0162, 0.6497], ["Zn", 0.1525, 0.1426, 0.9443], ["Zn", 0.3294, 0.4738, 0.9433], ["O", 0.1678, 0.3239, 0.9616], ["O", 0.024, 0.3943, 0.8893], ["O", 0.3562, 0.8383, 0.6935], ["O", 0.7762, 0.3811, 0.9098], ["Zn", 0.9962, 0.3454, 0.65], ["Ho", 0.5561, 0.3735, 0.9328], ["O", 0.6309, 0.7863, 0.7722], ["Zn", 0.6901, 0.1816, 0.651], ["O", 0.3558, 0.7034, 0.6334]]}, "structure_after_r2scan": {"lattice_angstrom": [[9.567, 5.524, 0.0], [-9.567, 5.524, 0.0], [0.0, 0.0, 47.227]], "sites_fractional": [["Ga", 0.0011, 0.5052, 0.5947], ["Ga", 0.1675, 0.8363, 0.5933], ["Ga", 0.0001, 0.0026, 0.596], ["Ga", 0.1649, 0.3351, 0.5963], ["Ga", 0.3357, 0.6705, 0.5946], ["Ga", 0.3307, 0.1722, 0.5928], ["Ga", 0.4991, 0.5008, 0.5961], ["Ga", 0.6677, 0.8339, 0.5918], ["Ga", 0.4997, 0.0067, 0.5923], ["Ga", 0.6655, 0.3354, 0.5956], ["Ga", 0.8285, 0.6659, 0.5957], ["Ga", 0.8353, 0.1703, 0.5912], ["N", 0.1683, 0.6701, 0.5806], ["N", 0.3314, 0.004, 0.5799], ["N", 0.1614, 0.1681, 0.5808], ["N", 0.3329, 0.5012, 0.582], ["N", 0.5013, 0.8382, 0.5801], ["N", 0.501, 0.3368, 0.5807], ["N", 0.6647, 0.6651, 0.5805], ["N", 0.8362, 0.0013, 0.5801], ["N", 0.6675, 0.1719, 0.5799], ["N", 0.8325, 0.5023, 0.5816], ["N", 0.9972, 0.8344, 0.582], ["N", 0.0031, 0.3402, 0.5804], ["Ga", 0.1669, 0.6668, 0.5393], ["Ga", 0.3329, 0.0006, 0.5388], ["Ga", 0.1652, 0.1669, 0.5395], ["Ga", 0.3333, 0.4997, 0.5401], ["Ga", 0.4998, 0.8337, 0.5389], ["Ga", 0.5008, 0.3344, 0.5395], ["Ga", 0.6662, 0.6653, 0.5393], ["Ga", 0.8345, 0.0, 0.5389], ["Ga", 0.6666, 0.168, 0.5388], ["Ga", 0.8331, 0.5002, 0.5399], ["Ga", 0.999, 0.8335, 0.5399], ["Ga", 0.0018, 0.3353, 0.5393], ["N", 0.0, 0.5, 0.5256], ["N", 0.1667, 0.8333, 0.5256], ["N", 0.0, 0.0, 0.5256], ["N", 0.1667, 0.3333, 0.5256], ["N", 0.3333, 0.6667, 0.5256], ["N", 0.3333, 0.1667, 0.5256], ["N", 0.5, 0.5, 0.5256], ["N", 0.6667, 0.8333, 0.5256], ["N", 0.5, 0.0, 0.5256], ["N", 0.6667, 0.3333, 0.5256], ["N", 0.8333, 0.6667, 0.5256], ["N", 0.8333, 0.1667, 0.5256], ["Ga", 0.0, 0.5, 0.4841], ["Ga", 0.1667, 0.8333, 0.4841], ["Ga", 0.0, 0.0, 0.4841], ["Ga", 0.1667, 0.3333, 0.4841], ["Ga", 0.3333, 0.6667, 0.4841], ["Ga", 0.3333, 0.1667, 0.4841], ["Ga", 0.5, 0.5, 0.4841], ["Ga", 0.6667, 0.8333, 0.4841], ["Ga", 0.5, 0.0, 0.4841], ["Ga", 0.6667, 0.3333, 0.4841], ["Ga", 0.8333, 0.6667, 0.4841], ["Ga", 0.8333, 0.1667, 0.4841], ["N", 0.1667, 0.6667, 0.4706], ["N", 0.3333, 1.0, 0.4706], ["N", 0.1667, 0.1667, 0.4706], ["N", 0.3333, 0.5, 0.4706], ["N", 0.5, 0.8333, 0.4706], ["N", 0.5, 0.3333, 0.4706], ["N", 0.6667, 0.6667, 0.4706], ["N", 0.8333, 1.0, 0.4706], ["N", 0.6667, 0.1667, 0.4706], ["N", 0.8333, 0.5, 0.4706], ["N", 0.0, 0.8333, 0.4706], ["N", 1.0, 0.3333, 0.4706], ["Ga", 0.1667, 0.6667, 0.4291], ["Ga", 0.3333, 1.0, 0.4291], ["Ga", 0.1667, 0.1667, 0.4291], ["Ga", 0.3333, 0.5, 0.4291], ["Ga", 0.5, 0.8333, 0.4291], ["Ga", 0.5, 0.3333, 0.4291], ["Ga", 0.6667, 0.6667, 0.4291], ["Ga", 0.8333, 1.0, 0.4291], ["Ga", 0.6667, 0.1667, 0.4291], ["Ga", 0.8333, 0.5, 0.4291], ["Ga", 0.0, 0.8333, 0.4291], ["Ga", 1.0, 0.3333, 0.4291], ["N", 0.0, 0.5, 0.4156], ["N", 0.1667, 0.8333, 0.4156], ["N", 0.0, 0.0, 0.4156], ["N", 0.1667, 0.3333, 0.4156], ["N", 0.3333, 0.6667, 0.4156], ["N", 0.3333, 0.1667, 0.4156], ["N", 0.5, 0.5, 0.4156], ["N", 0.6667, 0.8333, 0.4156], ["N", 0.5, 0.0, 0.4156], ["N", 0.6667, 0.3333, 0.4156], ["N", 0.8333, 0.6667, 0.4156], ["N", 0.8333, 0.1667, 0.4156], ["Ga", 0.0, 0.5, 0.3741], ["Ga", 0.1667, 0.8333, 0.3741], ["Ga", 0.0, 0.0, 0.3741], ["Ga", 0.1667, 0.3333, 0.3741], ["Ga", 0.3333, 0.6667, 0.3741], ["Ga", 0.3333, 0.1667, 0.3741], ["Ga", 0.5, 0.5, 0.3741], ["Ga", 0.6667, 0.8333, 0.3741], ["Ga", 0.5, 0.0, 0.3741], ["Ga", 0.6667, 0.3333, 0.3741], ["Ga", 0.8333, 0.6667, 0.3741], ["Ga", 0.8333, 0.1667, 0.3741], ["N", 0.1667, 0.6667, 0.3606], ["N", 0.3333, 1.0, 0.3606], ["N", 0.1667, 0.1667, 0.3606], ["N", 0.3333, 0.5, 0.3606], ["N", 0.5, 0.8333, 0.3606], ["N", 0.5, 0.3333, 0.3606], ["N", 0.6667, 0.6667, 0.3606], ["N", 0.8333, 1.0, 0.3606], ["N", 0.6667, 0.1667, 0.3606], ["N", 0.8333, 0.5, 0.3606], ["N", 0.0, 0.8333, 0.3606], ["N", 1.0, 0.3333, 0.3606], ["H", 0.3333, 1.0, 0.339], ["H", 0.1667, 0.1667, 0.339], ["H", 0.3333, 0.5, 0.339], ["H", 0.5, 0.8333, 0.339], ["H", 0.6667, 0.6667, 0.339], ["H", 0.6667, 0.1667, 0.339], ["H", 0.8333, 0.5, 0.339], ["H", 0.0, 0.8333, 0.339], ["H", 1.0, 0.3333, 0.339], ["Ga", 0.0031, 0.4962, 0.9992], ["Ga", 0.1662, 0.8344, 0.9994], ["Ga", 0.9951, 0.9943, 0.9992], ["Ga", 0.1665, 0.3293, 0.001], ["Ga", 0.3326, 0.6618, 0.0003], ["Ga", 0.3334, 0.1666, 0.9987], ["Ga", 0.5006, 0.4972, 0.9992], ["Ga", 0.6657, 0.8315, 0.9991], ["Ga", 0.5013, 0.9964, 0.999], ["Ga", 0.6647, 0.3282, 0.0015], ["Ga", 0.8368, 0.6611, 0.9992], ["Ga", 0.8362, 0.1688, 0.0033], ["N", 0.1667, 0.6659, 0.0127], ["N", 0.3362, 0.0006, 0.0124], ["N", 0.165, 0.1612, 0.0131], ["N", 0.3342, 0.497, 0.0136], ["N", 0.4988, 0.8297, 0.013], ["N", 0.498, 0.3309, 0.0137], ["N", 0.6689, 0.6653, 0.0122], ["N", 0.8309, 0.9966, 0.0139], ["N", 0.6633, 0.1612, 0.0144], ["N", 0.8363, 0.4951, 0.0135], ["N", 0.9996, 0.8305, 0.0134], ["N", 0.0053, 0.3357, 0.0148], ["Ga", 0.1664, 0.6666, 0.0545], ["Ga", 0.3341, 0.0005, 0.0543], ["Ga", 0.1665, 0.1655, 0.0546], ["Ga", 0.3337, 0.4996, 0.0549], ["Ga", 0.5002, 0.8333, 0.0546], ["Ga", 0.4991, 0.333, 0.0548], ["Ga", 0.6671, 0.6666, 0.0542], ["Ga", 0.8331, 0.9988, 0.055], ["Ga", 0.6653, 0.1656, 0.0553], ["Ga", 0.8343, 0.4998, 0.0548], ["Ga", 1.0, 0.8331, 0.0546], ["Ga", 0.0013, 0.3347, 0.0556], ["N", 0.0, 0.5, 0.0685], ["N", 0.1667, 0.8333, 0.0685], ["N", 0.0, 0.0, 0.0685], ["N", 0.1667, 0.3333, 0.0685], ["N", 0.3333, 0.6667, 0.0685], ["N", 0.3333, 0.1667, 0.0685], ["N", 0.5, 0.5, 0.0685], ["N", 0.6667, 0.8333, 0.0685], ["N", 0.5, 0.0, 0.0685], ["N", 0.6667, 0.3333, 0.0685], ["N", 0.8333, 0.6667, 0.0685], ["N", 0.8333, 0.1667, 0.0685], ["Ga", 0.0, 0.5, 0.11], ["Ga", 0.1667, 0.8333, 0.11], ["Ga", 0.0, 0.0, 0.11], ["Ga", 0.1667, 0.3333, 0.11], ["Ga", 0.3333, 0.6667, 0.11], ["Ga", 0.3333, 0.1667, 0.11], ["Ga", 0.5, 0.5, 0.11], ["Ga", 0.6667, 0.8333, 0.11], ["Ga", 0.5, 0.0, 0.11], ["Ga", 0.6667, 0.3333, 0.11], ["Ga", 0.8333, 0.6667, 0.11], ["Ga", 0.8333, 0.1667, 0.11], ["N", 0.1667, 0.6667, 0.1235], ["N", 0.3333, 1.0, 0.1235], ["N", 0.1667, 0.1667, 0.1235], ["N", 0.3333, 0.5, 0.1235], ["N", 0.5, 0.8333, 0.1235], ["N", 0.5, 0.3333, 0.1235], ["N", 0.6667, 0.6667, 0.1235], ["N", 0.8333, 1.0, 0.1235], ["N", 0.6667, 0.1667, 0.1235], ["N", 0.8333, 0.5, 0.1235], ["N", 0.0, 0.8333, 0.1235], ["N", 1.0, 0.3333, 0.1235], ["Ga", 0.1667, 0.6667, 0.165], ["Ga", 0.3333, 1.0, 0.165], ["Ga", 0.1667, 0.1667, 0.165], ["Ga", 0.3333, 0.5, 0.165], ["Ga", 0.5, 0.8333, 0.165], ["Ga", 0.5, 0.3333, 0.165], ["Ga", 0.6667, 0.6667, 0.165], ["Ga", 0.8333, 1.0, 0.165], ["Ga", 0.6667, 0.1667, 0.165], ["Ga", 0.8333, 0.5, 0.165], ["Ga", 0.0, 0.8333, 0.165], ["Ga", 1.0, 0.3333, 0.165], ["N", 0.0, 0.5, 0.1785], ["N", 0.1667, 0.8333, 0.1785], ["N", 0.0, 0.0, 0.1785], ["N", 0.1667, 0.3333, 0.1785], ["N", 0.3333, 0.6667, 0.1785], ["N", 0.3333, 0.1667, 0.1785], ["N", 0.5, 0.5, 0.1785], ["N", 0.6667, 0.8333, 0.1785], ["N", 0.5, 0.0, 0.1785], ["N", 0.6667, 0.3333, 0.1785], ["N", 0.8333, 0.6667, 0.1785], ["N", 0.8333, 0.1667, 0.1785], ["Ga", 0.0, 0.5, 0.22], ["Ga", 0.1667, 0.8333, 0.22], ["Ga", 0.0, 0.0, 0.22], ["Ga", 0.1667, 0.3333, 0.22], ["Ga", 0.3333, 0.6667, 0.22], ["Ga", 0.3333, 0.1667, 0.22], ["Ga", 0.5, 0.5, 0.22], ["Ga", 0.6667, 0.8333, 0.22], ["Ga", 0.5, 0.0, 0.22], ["Ga", 0.6667, 0.3333, 0.22], ["Ga", 0.8333, 0.6667, 0.22], ["Ga", 0.8333, 0.1667, 0.22], ["N", 0.1667, 0.6667, 0.2335], ["N", 0.3333, 1.0, 0.2335], ["N", 0.1667, 0.1667, 0.2335], ["N", 0.3333, 0.5, 0.2335], ["N", 0.5, 0.8333, 0.2335], ["N", 0.5, 0.3333, 0.2335], ["N", 0.6667, 0.6667, 0.2335], ["N", 0.8333, 1.0, 0.2335], ["N", 0.6667, 0.1667, 0.2335], ["N", 0.8333, 0.5, 0.2335], ["N", 0.0, 0.8333, 0.2335], ["N", 1.0, 0.3333, 0.2335], ["H", 0.3333, 1.0, 0.2551], ["H", 0.1667, 0.1667, 0.2551], ["H", 0.3333, 0.5, 0.2551], ["H", 0.5, 0.8333, 0.2551], ["H", 0.6667, 0.6667, 0.2551], ["H", 0.6667, 0.1667, 0.2551], ["H", 0.8333, 0.5, 0.2551], ["H", 0.0, 0.8333, 0.2551], ["H", 1.0, 0.3333, 0.2551], ["O", 0.0118, 0.7215, 0.6822], ["Ho", 0.736, 0.7703, 0.8103], ["Zn", 0.9923, 0.6929, 0.7249], ["O", 0.3197, 0.0977, 0.6825], ["Zn", 0.8373, 0.4755, 0.9462], ["Zn", 0.0649, 0.9649, 0.7671], ["O", 0.6665, 0.0019, 0.6705], ["Zn", 0.5138, 0.2861, 0.865], ["O", 0.0095, 0.517, 0.6341], ["O", 0.4272, 0.9063, 0.8404], ["O", 0.3483, 0.5705, 0.7313], ["O", 0.3294, 0.1649, 0.9585], ["O", 0.2071, 0.9824, 0.8648], ["O", 0.8859, 0.8824, 0.8446], ["O", 0.3532, 0.4087, 0.7782], ["O", 0.015, 0.194, 0.6943], ["O", 0.4352, 0.1811, 0.9026], ["O", 0.8458, 0.195, 0.9657], ["Ho", 0.191, 0.3797, 0.87], ["O", 0.6635, 0.3322, 0.6352], ["Ho", 0.9924, 0.2932, 0.9323], ["O", 0.1463, 0.3196, 0.6352], ["O", 0.7616, 0.1312, 0.8549], ["Zn", 0.7858, 0.2445, 0.8872], ["Zn", 0.5605, 0.1361, 0.7657], ["O", 0.5275, 0.204, 0.8295], ["Ho", 0.5735, 0.9115, 0.7078], ["Zn", 0.3311, 0.0163, 0.6475], ["Ho", 0.2438, 0.3267, 0.7396], ["O", 0.8384, 0.3112, 0.6763], ["Zn", 0.998, 0.4928, 0.8599], ["O", 0.1698, 0.8455, 0.6328], ["Zn", 0.024, 0.0521, 0.8255], ["Zn", 0.4123, 0.6064, 0.7708], ["Ho", 0.4718, 0.7622, 0.9269], ["O", 0.3381, 0.354, 0.6929], ["Zn", 0.5162, 0.8599, 0.6453], ["Zn", 0.2492, 0.6589, 0.7193], ["O", 0.5661, 0.7111, 0.8389], ["O", 0.9995, 0.6629, 0.8745], ["O", 0.8053, 0.108, 0.9126], ["Ho", 0.486, 0.327, 0.6619], ["O", 0.1851, 0.8428, 0.9605], ["O", 0.9376, 0.9096, 0.9017], ["O", 0.6736, 0.4733, 0.8551], ["Ho", 0.3525, 0.0027, 0.9348], ["O", 0.5346, 0.0638, 0.7273], ["O", 0.0275, 0.2756, 0.7544], ["Zn", 0.8051, 0.5421, 0.8868], ["O", 0.3216, 0.6424, 0.9608], ["O", 0.7703, 0.9709, 0.7324], ["Zn", 0.97, 0.0841, 0.7285], ["O", 0.4882, 0.4864, 0.9603], ["Ho", 0.3136, 0.9899, 0.7217], ["O", 0.5114, 0.4995, 0.6351], ["Ho", 0.805, 0.9743, 0.8779], ["O", 0.8804, 0.492, 0.7251], ["O", 0.6595, 0.8398, 0.959], ["Zn", 0.1241, 0.5957, 0.8125], ["O", 0.9923, 0.9956, 0.6382], ["Zn", 0.538, 0.4466, 0.7762], ["Zn", 0.0018, 0.8463, 0.8706], ["Ho", 0.7192, 0.4023, 0.8134], ["O", 0.8737, 0.0053, 0.7942], ["O", 0.2163, 0.5865, 0.8511], ["O", 0.6401, 0.7979, 0.8988], ["Zn", 0.6037, 0.0713, 0.8314], ["Zn", 0.7032, 0.0366, 0.9476], ["O", 0.3189, 0.1776, 0.6313], ["Ho", 0.2361, 0.7911, 0.8664], ["O", 0.8215, 0.6656, 0.6356], ["O", 0.1641, 0.7886, 0.8168], ["O", 0.6779, 0.575, 0.9108], ["O", 0.9326, 0.805, 0.7468], ["Ho", 0.5481, 0.5827, 0.8762], ["O", 0.8472, 0.6477, 0.9605], ["Ho", 0.7261, 0.7458, 0.7353], ["Zn", 0.2537, 0.8051, 0.7779], ["Zn", 0.7116, 0.978, 0.7716], ["O", 0.6291, 0.3329, 0.7689], ["O", 0.1544, 0.0552, 0.8], ["O", 0.0161, 0.4949, 0.9577], ["Zn", 0.6502, 0.6716, 0.6529], ["O", 0.621, 0.7253, 0.6924], ["Zn", 0.9954, 0.8268, 0.6509], ["Ho", 0.1656, 0.186, 0.6666], ["O", 0.9387, 0.4337, 0.8189], ["Ho", 0.8395, 0.5061, 0.6666], ["O", 0.7086, 0.576, 0.7975], ["O", 0.0625, 0.2369, 0.8363], ["Ho", 0.9383, 0.2327, 0.7998], ["O", 0.4972, 0.021, 0.6317], ["O", 0.3764, 0.3532, 0.8677], ["O", 0.5089, 0.9848, 0.9581], ["Ho", 0.1875, 0.6854, 0.6608], ["O", 0.3032, 0.6669, 0.7922], ["O", 0.8404, 0.1695, 0.6296], ["Zn", 0.4118, 0.7293, 0.8275], ["O", 0.3615, 0.007, 0.7736], ["O", 0.7005, 0.1261, 0.7919], ["Ho", 0.9547, 0.3496, 0.7144], ["Ho", 0.8065, 0.7886, 0.935], ["O", 0.582, 0.527, 0.7378], ["O", 0.1431, 0.2227, 0.907], ["Ho", 0.3098, 0.024, 0.8181], ["Zn", 0.2532, 0.1545, 0.8861], ["O", 0.653, 0.4487, 0.6895], ["Zn", 0.6853, 0.4271, 0.7302], ["O", 0.9806, 0.9829, 0.9605], ["O", 0.3095, 0.8085, 0.9108], ["O", 0.6608, 0.3311, 0.9631], ["Zn", 0.1719, 0.6769, 0.9453], ["O", 0.1833, 0.7689, 0.7396], ["O", 0.1575, 0.0941, 0.7349], ["O", 0.1172, 0.52, 0.6925], ["O", 0.6712, 0.8326, 0.6309], ["O", 0.3713, 0.5531, 0.9056], ["Zn", 0.4732, 0.5399, 0.7039], ["Zn", 0.8233, 0.0057, 0.6493], ["Zn", 0.1434, 0.1356, 0.9441], ["Zn", 0.3222, 0.4702, 0.9434], ["O", 0.1613, 0.3179, 0.9614], ["O", 0.0069, 0.3816, 0.8897], ["O", 0.3531, 0.8281, 0.6926], ["O", 0.7572, 0.3743, 0.9094], ["Zn", 0.9931, 0.3383, 0.6498], ["Ho", 0.5464, 0.3651, 0.9323], ["O", 0.6092, 0.7699, 0.7721], ["Zn", 0.6856, 0.1737, 0.651], ["O", 0.3492, 0.6976, 0.6332]]}, "definitions": "The barrier for holes is the channel's valence edge less the insulator's, and that for electrons is the insulator's conduction edge less the channel's. By our own rule, the glass's valence edge passes over one filled level for every 20 anions, which in oxides usually puts it 0.2 to 0.7 eV under the highest, and with nitrogen can put it further. Its conduction edge passes over up to as many empty levels that are spread over fewer than ten atoms.", "run_times": ["r²SCAN and HSE06 on the channel's crystal in our DFT code (4 atoms): 11 s on 16 vCPUs (Intel Xeon).", "melt, quench and vibrations of the glass with PET-MAD, 6 runs (121 atoms): 2,553 to 4,402 s each on 4 vCPUs (AMD EPYC).", "r²SCAN relaxation of the glass in our DFT code, 6 runs (121 atoms): 184 to 1,174 s each on 16 vCPUs (AMD EPYC, Intel Xeon).", "levels of the glass in our DFT code, once with HSE06 and twice with dielectric-dependent PBE0, 6 runs (121 atoms): 358 to 782 s each on 16 vCPUs (AMD EPYC, Intel Xeon).", "melt and quench of the insulator on the channel with PET-MAD, 10 runs (298 atoms): 1,143 to 1,943 s each on 16 vCPUs (AMD EPYC).", "r²SCAN relaxation of the stack in our DFT code, 10 runs (388 atoms): 489 to 1,181 s each on 16 vCPUs (AMD EPYC, Intel Xeon)."]}